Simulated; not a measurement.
{"formula": "Y3CuSiSe7", "space_group": "P6_3", "property": "spin–orbit splittings at the band edges", "method": {"name": "r²SCAN with spin–orbit coupling", "program": "dft", "known_error": "In our tests on 11 semiconductors with no atom heavier than tellurium, r²SCAN's split-off energies were typically 5% under the measured ones (in Carrier and Wei, arXiv:cond-mat/0403409), while its gaps are usually too narrow, and its spin splittings have had only one test against measurement (Sakano et al., arXiv:1205.3005)."}, "notes": ["The bands, and so the gap, were made self-consistent with spin–orbit coupling, with no atom moved.", "Coordinates of k are in the reciprocal axes of the conventional cell.", "The remaining notes are on the crystal's structure and ground state.", "r²SCAN puts Cu's and Ag's filled d levels too high, so such a compound's gap is typically 0.6 to 1.1 eV too narrow, and can close."], "structure": {"cell": {"a": 10.311, "c": 6.033}, "sites": [["Y", "6c", 0.1344, 0.3565, 0], ["Cu", "2a", 0, 0, 0.4474], ["Si", "2b", "1/3", "2/3", 0.5906], ["Se", "2b", "1/3", "2/3", 0.2169], ["Se", "6c", 0.1002, 0.26, 0.4642], ["Se", "6c", 0.1013, 0.5784, 0.7429]], "relaxed_in": "r²SCAN", "starting_structure": "a calculated one from the Materials Project"}, "values": {"r²SCAN_gap_without_the_coupling_eV": 1.88, "r²SCAN_gap_with_the_coupling_eV": 1.81, "valence_top_at": "near k = (0, 0, 0.25)", "conduction_bottom_at": "K", "valence_spin_splitting_meV": 120, "conduction_spin_splitting_meV": 0}, "ground_state": {"method": "r²SCAN", "program": "dft", "energy_above_hull_meV_per_atom": 0, "magnetic_order": "none"}, "notes_on_the_results": {"notes": ["Without the coupling, neither edge is a threefold level that lies clear of the other bands, so no split-off energy is given.", "Spins at the valence edge: the band's two branches lie 119 meV apart, with their spins along [0 0 1]. The edge is a valley away from the k-points at which time reversal makes them meet, so it has no linear coefficient. Of such points the band comes nearest to the edge at Γ, 66 meV lower, near which its branches part by 2αk, with α of 0.69 eV Å along [0 0 1] and next to nothing across it.", "Spins at the conduction edge: the band's two branches lie within 1 meV of each other. The edge is a valley away from the k-points at which time reversal makes them meet, so it has no linear coefficient. Of such points the band comes nearest to the edge at M, 106 meV higher, near which its branches part by 2αk, with α of 0.07 eV Å roughly along [3 2 0] and under 0.05 across it."]}, "run_times": {"this_property": ["r²SCAN+SOC single point with band energies (24 atoms, 36 k-points, with a search for the band edges over many further k-points): 1.8 min on 16 vCPUs (AMD EPYC)."]}}